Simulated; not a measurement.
{"reaction": "[Ti(OH)₃(H₂O)₃]⁺ + H⁺ + e⁻ ⇌ [Ti(OH)₂(H₂O)₄]⁺", "what": "Reduction of Ti(IV) with only water's ligands, at a net charge of +1, to Ti(III), with a proton for each electron", "about": "An equilibrium in water at 25 °C and infinite dilution, of the sort that decides what wet etches, cleans and polishes dissolve and keep in solution. A complex here has one central atom, and is given in its lowest form found, with whatever number of bound waters that has. Ions and ligands are crossed to fill series, so many of these species would really precipitate, polymerise or react further, or form too slowly to be seen, and none of that is considered.", "series": ["Reduction of M(IV) with only water's ligands, at a net charge of +1, to M(III), with a proton for each electron", "Reduction of Ti(IV) with only water's ligands, at a net charge of q, to Ti(III), with a proton for each electron"], "method": {"solvent": "There are two models of the water, both inside a continuum. The fuller one gives each solute 12 explicit outer waters, beyond any that are bound to its centre. The other has no outer waters. The continuum has no hydrogen bonds, and hydrates small or highly charged ions too weakly, so without outer waters a reaction that neutralises charge is often too favourable by many powers of ten.", "structures": "The learned potential OrbMol-v2, with a cheap continuum and corrections from DFT, searched the number of bound waters, the donors, the protons' places, the shape and the conformation. The lowest forms were then relaxed in B3LYP-D4 by PySCF, in C-PCM water with SMD's radii, with def2-SVP on H to F, def2-TZVP on heavier atoms (less the main groups' f functions), and diffuse functions on N, chalcogens and halogens. They were ranked by their free energy in ωB97M-V, the main method, less 8 kJ/mol for each bound water, which is our estimate of its gain from outer waters. The lowest was given outer waters, as were any close second and any likely form with one or two more bound waters, which may last only among outer ones. The lowest of those was then taken, by that method and the potential's vibrations, or by DFT's own where those were in doubt. It's used in every method. The model with no outer waters uses the form from which that cluster was begun, which needn't be its own lowest. Except under its clusters, a species is described below as it is with no outer waters.", "outer_waters": "The learned potential searched about 250 arrangements of the outer waters on that form, and B3LYP-D4 relaxed the whole of the likeliest cluster in which the solute keeps its protons and ligands. Its vibrations are from one-sided differences of DFT's forces, less the potential's estimate of their anharmonic error. A solute X has the chemical potential of X(H₂O)₁₂, less that of (H₂O)₁₂ at a twelfth of the liquid's concentration. One minimum so stands for the liquid's many arrangements. Bound waters may come off as it relaxes, which leaves more than 12 outer ones, and those further ones are subtracted at water's own chemical potential. The solute's conformation isn't searched again among the waters, so it may keep an inner hydrogen bond that they would really open. A free ligand, or an ion with only water's ligands, usually has the mean of two or three independent searches. Any CCSD(T) value with outer waters is ωB97M-V's, plus what CCSD(T) changes in the reaction without them, in which each proton is for this counted as H₃O⁺ less H₂O. There is none if a species has another form among the waters.", "free_energies": "All methods share the terms for nuclear motion: a rigid rotor with B3LYP-D4's unscaled harmonic vibrations, from differences of its forces, with Grimme's free-rotor entropy for modes under about 100 cm⁻¹. Small imaginary wavenumbers, which waters' nearly free turns often give, count as real. The terms include the spin's multiplicity and the symmetry number, which for a complex and its clusters is that of its donors on the nearest ideal polyhedron, halved if it's chiral and its ligand isn't. A linear complex has the whole molecule's, if that is larger. Other forms, conformers and orbital degeneracy aren't counted. Solutes are at 1 mol/L, and water is the pure liquid.", "stand_ins": "So it searched again, with a closed-shell element standing in for the centre, for the outer waters of [Ti(OH)₃(H₂O)₃]⁺, and for the outer waters of [Ti(OH)₂(H₂O)₄]⁺. DFT relaxed both results with the real element, and the second was taken if it was clearly lower or a new form.", "energies": "Final energies are single points by PySCF, in the def2-TZVPD basis with density fitting, in SMD's continuum of water at 25 °C, with SMD18's radii for Br and I and at least 2 Å for each metal. Elements past Kr have def2's scalar-relativistic core potentials, and there is no other relativity, no spin–orbit coupling and no counterpoise correction. The second continuum is C-PCM, with 1.2 times the van der Waals radii (1.32 Å for H, and at least 2.4 Å for metals) and no surface tensions. The values in a vacuum are on the same structures. There most ions with two or more negative charges don't bind their last electrons, which only the basis holds in. Open shells are unrestricted. Several fillings of the centre's open shell were tried where its levels lie close.", "water": "With outer waters, a water molecule's chemical potential is the step from (H₂O)₁₂ to (H₂O)₁₃, by the means of about 16 searches of each. Without them, it's that of one molecule in the continuum, at 55.34 mol/L.", "electrons": "The electron is at the standard hydrogen electrode, with H₂ gas at 1 bar calculated in the same method.", "properties": "Charges, spins and Wiberg's bond orders are of ωB97M-V's orbitals in SMD, in intrinsic atomic orbitals that are built on the free atoms' Hartree–Fock orbitals. The frontier levels are that calculation's too, where the lowest empty one is often a diffuse state, and the dipole is about the centre of mass.", "tests": "Of 464 species that were searched again with twice the starts, 13 came out over 14 kJ/mol lower with outer waters, which is 2.5 powers of ten in a constant, and 13 as much higher. The largest fall was 25 kJ/mol. Of 925 searches of outer waters on ions that had several, 1 ended over 25 kJ/mol above their middle one, or the lower of two. Such a stray is left out, but wouldn't be noticed in a complex with a ligand, which nearly always has only one. In 189 reactions with no outer waters, ωB97M-V/def2-QZVPPD was 2.9 kJ/mol from the main method on average (4.2% of their free energies' mean size). In 189 reactions with no outer waters, ωB97M-V by Psi4 was 0.9 kJ/mol from the main method on average (1.3% of their free energies' mean size).", "runs": "The runs below include those on rival forms, whose warnings needn't apply to the forms that are used."}, "results": [{"model": "with 12 outer waters", "equation": "[Ti(OH)₃(H₂O)₃]⁺ + H⁺ + e⁻ ⇌ [Ti(OH)₂(H₂O)₄]⁺", "known_error": "Against 76 potentials that were measured, or follow from measured constants, ωB97M-V's values with 12 outer waters were 0.20 V off on average (34% of their mean size), with a mean error of +0.12. The other methods' average misses were: PBE0-D3(BJ) 0.19, r²SCAN-D4 0.31, CCSD(T) 0.08 (on 12). Between like-charged cases that differ only in the ion or the ligand, the 104 changes were off by 35% of their measured mean size, and 96% of the 83 of 0.2 V or more had the right sign. Within one oxidation state, the 46 changes were off by 14% of their measured mean size, and 100% of the 35 of 0.2 V or more had the right sign. The check of ωB97M-V, whose marks were 0.3 V, 50% and 85%, was passed. For the 6 with this case's charges, the mean error was +0.16, with a standard deviation of 0.28. For the 47 with only water's ligands, the mean error was +0.14, with a standard deviation of 0.27. Too few have this ion to give an error for those.", "scatter": "Independent searches of one solute's outer waters scatter by about 6 kJ/mol, which here is a standard deviation of about 0.05 in the value.", "standard potential against the hydrogen electrode, in V": {"ωB97M-V": 0.07, "PBE0-D3(BJ)": -0.06, "r²SCAN-D4": -0.6}, "agreement": "The 3 methods differ in sign, and span 0.67. They share the structures and the model of the water, whose errors aren't in that spread."}, {"model": "with no outer waters", "equation": "[Ti(OH)₃(H₂O)₃]⁺ + H⁺ + e⁻ ⇌ [Ti(OH)₂(H₂O)₄]⁺", "known_error": "Against 76 potentials that were measured, or follow from measured constants, ωB97M-V's values with no outer waters were 0.47 V off on average (83% of their mean size), with a mean error of +0.43. The other methods' average misses were: PBE0-D3(BJ) 0.36, r²SCAN-D4 0.27, LC-ωPBE-D3(BJ) 0.44, CCSD(T) 0.29 (on 12). Between like-charged cases that differ only in the ion or the ligand, the 104 changes were off by 29% of their measured mean size, and 99% of the 83 of 0.2 V or more had the right sign. Within one oxidation state, the 46 changes were off by 18% of their measured mean size, and 100% of the 35 of 0.2 V or more had the right sign. The check of ωB97M-V, whose marks were 0.3 V, 50% and 85%, was missed. For the 6 with this case's charges, the mean error was +0.26, with a standard deviation of 0.21. For the 47 with only water's ligands, the mean error was +0.43, with a standard deviation of 0.37. Too few have this ion to give an error for those.", "standard potential against the hydrogen electrode, in V": {"ωB97M-V": -0.05, "PBE0-D3(BJ)": -0.21, "r²SCAN-D4": -0.71, "LC-ωPBE-D3(BJ)": 0.03}, "agreement": "The 4 methods differ in sign, and span 0.74. They share the structures and the model of the water, whose errors aren't in that spread.", "in_another_continuum": {"ωB97M-V in C-PCM": -0.06}}], "change_per_unit_of_pH_V": -0.059, "free_energy's_parts_kJ_per_mol, with H₂ as the reductant": {"ωB97M-V energy in a vacuum": -55.5, "ωB97M-V SMD solvation": 39.3, "B3LYP-D4 nuclear motion, with spin and symmetry": 21.5, "total with no outer waters": 5.3, "ωB97M-V change to the model with outer waters": -11.8, "total with 12 outer waters": -6.5}, "species": [{"species": "[Ti(OH)₃(H₂O)₃]⁺", "spin": "singlet", "coordination_number": 6, "shape": "distorted octahedral", "opposite_each_other": ["H₂O and OH", "H₂O and OH", "H₂O and OH"], "bonds_to_the_centre": [{"donor": "OH", "B3LYP-D4_lengths_Å": [1.815, 1.816, 1.823], "ωB97M-V_bond_orders": [1.04, 1.03, 1.01]}, {"donor": "H₂O", "B3LYP-D4_lengths_Å": [2.198, 2.2, 2.219], "ωB97M-V_bond_orders": [0.28, 0.28, 0.26]}], "ωB97M-V_charges_e": {"Ti": 1.5, "H₂O, on average": 0.17, "OH, on average": -0.34}, "most_positive_proton": {"on": "O", "ωB97M-V_charge_e": 0.441, "B3LYP-D4_bond_length_Å": 0.971}, "ωB97M-V_levels_eV": {"highest filled": -11.354, "lowest empty": 0.302}, "ωB97M-V_dipole_D": 14.36, "ωB97M-V_SMD_solvation_energy_kJ_per_mol": -396.4, "B3LYP-D4_zero_point_energy_kJ_per_mol": 292.2, "symmetry_number": 3, "searched": {"relaxations by the learned potential": 264, "constitutions ranked by DFT": 17, "forms that DFT began to relax": 6}, "other_forms": [{"form": "[Ti(OH)₃(H₂O)₂]⁺", "spin": "singlet", "shape": "trigonal bipyramidal", "donors": {"OH": 3, "H₂O": 2}, "free_energy_above_it_with_no_outer_waters_kJ_per_mol": {"ωB97M-V": 16.8, "PBE0-D3(BJ)": 12.7, "r²SCAN-D4": 18.0, "LC-ωPBE-D3(BJ)": 12.4}}], "B3LYP-D4_harmonic_wavenumbers_cm⁻¹": "44 69 104 129 150 163 171 194 202 207 219 226 240 252 258 278 296 305 369 383 413 469 514 535 598 602 611 664 700 701 1574 1576 1581 3744 3745 3750 3779 3782 3789 3820 3821 3826", "B3LYP-D4_atoms_Å": "Ti 0.000 0.000 0.000; O 0.230 1.325 -1.765; O -0.348 -1.407 1.094; O -1.724 -0.649 -1.199; O 1.654 0.492 0.564; O -1.044 1.324 0.692; O 0.997 -1.354 -1.418; H -0.473 1.978 -1.915; H 0.429 0.935 -2.632; H -1.199 -1.579 1.528; H -1.866 -1.606 -1.280; H -1.833 -0.282 -2.092; H 2.194 1.187 0.154; H -2.014 1.305 0.636; H 0.517 -1.652 -2.208; H 1.884 -1.097 -1.719", "its_clusters_with_outer_waters": [{"hydrogen_bonds_given_to_the_outer_waters": 8, "hydrogen_bonds_taken_from_them": 4, "ωB97M-V_charge_on_them_e": 0.38, "B3LYP-D4_bonds_to_the_centre_Å": {"OH": [1.807, 1.832, 1.844], "H₂O": [2.142, 2.195, 2.31]}, "ωB97M-V_chemical_potential_less_that_with_no_outer_waters_kJ_per_mol": -14.9}, {"hydrogen_bonds_given_to_the_outer_waters": 9, "hydrogen_bonds_taken_from_them": 3, "ωB97M-V_charge_on_them_e": 0.47, "B3LYP-D4_bonds_to_the_centre_Å": {"OH": [1.822, 1.836, 1.849], "H₂O": [2.111, 2.139, 2.273]}, "ωB97M-V_chemical_potential_less_that_with_no_outer_waters_kJ_per_mol": -29.1}, {"hydrogen_bonds_given_to_the_outer_waters": 9, "hydrogen_bonds_taken_from_them": 4, "ωB97M-V_charge_on_them_e": 0.45, "B3LYP-D4_bonds_to_the_centre_Å": {"OH": [1.817, 1.828, 1.841], "H₂O": [2.166, 2.209, 2.232]}, "ωB97M-V_chemical_potential_less_that_with_no_outer_waters_kJ_per_mol": -22.2}], "the_first_cluster's_B3LYP-D4_atoms_Å": "Ti 0.000 0.000 0.000; O 0.261 1.069 -2.031; O -0.245 -1.223 1.357; O -1.449 -1.116 -1.214; O 1.428 0.936 0.594; O -1.358 1.176 0.360; O 1.346 -1.324 -1.011; H -0.500 1.649 -2.327; H 0.400 0.426 -2.744; H -1.157 -1.552 1.513; H -1.078 -1.836 -1.793; H -2.100 -0.586 -1.749; H 2.019 1.492 0.040; H -2.324 0.938 0.359; H 0.980 -2.003 -1.633; H 2.210 -0.983 -1.373; O -2.926 -2.036 0.947; H -3.290 -2.933 0.972; H -2.502 -1.938 0.066; O 1.021 -3.668 1.345; H 0.623 -2.762 1.345; H 1.915 -3.541 0.994; O 3.690 -0.337 -1.856; H 3.501 0.630 -1.834; H 3.902 -0.536 -2.780; O -3.284 0.421 -2.426; H -2.824 1.277 -2.624; H -3.749 0.161 -3.235; O -1.506 4.239 -4.920; H -0.748 3.993 -5.474; H -2.268 4.201 -5.520; O -1.581 3.815 -0.235; H -0.738 4.277 -0.112; H -1.418 2.889 0.078; O -1.772 2.644 -2.701; H -1.765 3.229 -1.904; H -1.682 3.222 -3.496; O -0.117 -3.065 -2.417; H -0.232 -3.871 -1.853; H -0.081 -3.350 -3.361; O -3.999 0.497 0.277; H -3.866 -0.424 0.584; H -3.961 0.436 -0.702; O -0.026 -3.855 -5.047; H 0.826 -3.678 -5.477; H -0.678 -3.400 -5.604; O -0.432 -5.014 -0.554; H -0.015 -5.875 -0.711; H 0.113 -4.586 0.155; O 2.709 2.202 -1.513; H 2.943 3.109 -1.761; H 1.817 2.023 -1.889"}, {"species": "[Ti(OH)₂(H₂O)₄]⁺", "spin": "doublet", "spins_tried": ["doublet"], "ωB97M-V_⟨S²⟩": 0.752, "coordination_number": 6, "shape": "octahedral", "opposite_each_other": ["H₂O and H₂O", "H₂O and H₂O", "OH and OH"], "bonds_to_the_centre": [{"donor": "OH", "B3LYP-D4_lengths_Å": [1.894, 1.895], "ωB97M-V_bond_orders": [0.8, 0.8]}, {"donor": "H₂O", "B3LYP-D4_lengths_Å": [2.151, 2.161, 2.251, 2.254], "ωB97M-V_bond_orders": [0.32, 0.31, 0.26, 0.26]}], "ωB97M-V_charges_e": {"Ti": 1.36, "OH, on average": -0.5, "H₂O, on average": 0.16}, "ωB97M-V_spin_on_the_centre": 1.01, "most_positive_proton": {"on": "O", "ωB97M-V_charge_e": 0.44, "B3LYP-D4_bond_length_Å": 0.971}, "ωB97M-V_levels_eV": {"highest filled": -8.258, "lowest empty": 0.453}, "ωB97M-V_dipole_D": 3.32, "ωB97M-V_SMD_solvation_energy_kJ_per_mol": -357.1, "B3LYP-D4_zero_point_energy_kJ_per_mol": 317.5, "symmetry_number": 8, "searched": {"relaxations by the learned potential": 396, "constitutions ranked by DFT": 19, "forms that DFT began to relax": 12}, "B3LYP-D4_harmonic_wavenumbers_cm⁻¹": "69 74 86 92 108 112 123 129 148 159 180 184 194 216 226 227 253 281 295 349 359 365 367 395 436 524 545 548 562 596 598 1567 1571 1578 1580 3746 3747 3755 3755 3821 3822 3832 3833 3838 3841", "B3LYP-D4_atoms_Å": "Ti 0.000 0.000 0.000; O 0.446 -1.836 0.131; O -0.747 0.190 2.008; O 2.084 0.377 0.770; O 0.629 -0.206 -2.152; O -0.038 1.860 -0.361; O -2.046 -0.359 -0.595; H 0.579 2.419 -0.851; H 1.258 -0.923 -2.337; H 2.501 1.195 0.454; H 1.193 -2.337 -0.224; H -2.764 0.021 -0.062; H -0.132 0.116 2.756; H 2.727 -0.329 0.596; H -2.295 -0.220 -1.523; H -1.555 -0.282 2.271; H 1.015 0.591 -2.550", "its_clusters_with_outer_waters": [{"hydrogen_bonds_given_to_the_outer_waters": 10, "hydrogen_bonds_taken_from_them": 5, "ωB97M-V_charge_on_them_e": 0.31, "B3LYP-D4_bonds_to_the_centre_Å": {"OH": [1.92, 1.953], "H₂O": [2.071, 2.156, 2.277, 2.333]}, "ωB97M-V_chemical_potential_less_that_with_no_outer_waters_kJ_per_mol": -28.3}, {"hydrogen_bonds_given_to_the_outer_waters": 9, "hydrogen_bonds_taken_from_them": 4, "ωB97M-V_charge_on_them_e": 0.31, "B3LYP-D4_bonds_to_the_centre_Å": {"OH": [1.963, 1.984], "H₂O": [2.093, 2.123, 2.146, 2.159]}, "ωB97M-V_chemical_potential_less_that_with_no_outer_waters_kJ_per_mol": -41.8}, {"hydrogen_bonds_given_to_the_outer_waters": 9, "hydrogen_bonds_taken_from_them": 4, "ωB97M-V_charge_on_them_e": 0.36, "B3LYP-D4_bonds_to_the_centre_Å": {"OH": [1.938, 1.949], "H₂O": [2.13, 2.142, 2.219, 2.269]}, "ωB97M-V_chemical_potential_less_that_with_no_outer_waters_kJ_per_mol": -31.5}], "the_first_cluster's_B3LYP-D4_atoms_Å": "Ti 0.000 0.000 0.000; O 0.325 -1.846 -0.416; O -0.734 -0.334 1.907; O 2.112 0.105 0.846; O 0.920 0.401 -2.105; O -0.060 1.949 0.109; O -1.998 -0.125 -0.800; H 0.445 2.485 -0.527; H 1.595 -0.296 -2.315; H 2.590 0.959 0.712; H 0.790 -2.140 -1.213; H -2.725 0.405 -0.383; H -0.131 -0.144 2.666; H 2.727 -0.614 0.541; H -2.008 0.071 -1.770; H -1.688 -0.291 2.208; H 1.396 1.268 -2.100; O -3.291 -0.246 2.594; H -3.640 0.361 1.896; H -3.458 0.206 3.435; O 3.240 2.603 0.687; H 4.130 2.790 1.020; H 2.604 2.904 1.386; O 1.990 2.867 -1.726; H 2.593 2.885 -0.946; H 2.333 3.513 -2.361; O -2.207 3.426 0.702; H -2.083 3.743 1.609; H -1.389 2.888 0.499; O 1.656 -3.408 1.326; H 1.546 -3.056 2.222; H 1.077 -2.834 0.752; O 1.357 0.338 3.470; H 1.780 -0.184 4.168; H 1.842 0.136 2.634; O 3.636 -1.963 0.054; H 4.571 -2.037 0.360; H 3.106 -2.625 0.558; O 1.114 2.992 2.362; H 0.608 2.615 1.597; H 1.217 2.229 2.963; O -3.871 1.352 0.479; H -4.728 1.576 0.086; H -3.365 2.206 0.583; O -1.488 0.319 -3.428; H -1.723 1.192 -3.777; H -0.556 0.407 -3.117; O 2.603 -1.677 -2.456; H 3.103 -1.811 -1.614; H 3.255 -1.732 -3.170; O 6.271 -2.045 0.843; H 6.723 -2.879 0.639; H 6.390 -1.932 1.799"}], "run_times": ["a search by a learned potential (OrbMol-v2, with a cheap continuum), with single points by B3LYP-D4 in C-PCM water in PySCF, 3 runs (3 to 20 atoms): 18 to 246 s each on 8 vCPUs (AMD EPYC, Intel Xeon).", "relaxation of the likeliest forms by B3LYP-D4 in C-PCM water, in PySCF, 4 runs (16 to 17 atoms): 228 to 1,056 s each on 8 vCPUs (AMD EPYC, Intel Xeon).", "a search by a learned potential (OrbMol-v2, with a cheap continuum), with single points and forces by B3LYP-D4 in C-PCM water in PySCF, 3 runs (17 to 20 atoms): 252 to 266 s each on 8 vCPUs (AMD EPYC).", "relaxation of the likeliest forms by B3LYP-D4 in C-PCM water, in PySCF (3 atoms): 17 s on 4 vCPUs (AMD EPYC).", "vibrations by B3LYP-D4 in C-PCM water, in PySCF, 3 runs (2 to 13 atoms): 5 to 342 s each on 4 vCPUs (AMD EPYC).", "def2-TZVPD single points in PySCF, in four functionals in SMD water, and in ωB97M-V also in C-PCM and a vacuum, 10 runs (2 to 17 atoms): 5 to 514 s each on 4 vCPUs (AMD EPYC, Intel Xeon).", "vibrations by B3LYP-D4 in C-PCM water, in PySCF, 3 runs (16 to 17 atoms): 203 to 289 s each on 16 vCPUs (AMD EPYC).", "a search for forms with more bound waters by a learned potential (OrbMol-v2, with a cheap continuum), with single points by B3LYP-D4 in C-PCM water in PySCF (19 atoms): 38 s on 8 vCPUs (Intel Xeon).", "a search of outer waters by a learned potential (OrbMol-v2, with a cheap continuum), 6 runs (52 to 53 atoms): 616 to 1,040 s each on 32 vCPUs (AMD EPYC, Intel Xeon).", "relaxation with outer waters by B3LYP-D4 in C-PCM water, in PySCF, 12 runs (52 to 53 atoms): 577 to 2,353 s each on 16 vCPUs (AMD EPYC, Intel Xeon).", "a search of outer waters by a learned potential (OrbMol-v2, with a cheap continuum), with a closed-shell stand-in for the centre, 6 runs (52 to 53 atoms): 916 to 1,854 s each on 32 vCPUs (AMD EPYC, Intel Xeon).", "vibrations with outer waters by B3LYP-D4 in C-PCM water, in PySCF, 15 runs (52 to 53 atoms): 1,237 to 2,205 s each on 32 vCPUs (AMD EPYC, Intel Xeon).", "def2-TZVPD single points in PySCF, in three functionals in SMD water, 6 runs (52 to 53 atoms): 1,012 to 1,487 s each on 16 vCPUs (AMD EPYC, Intel Xeon).", "relaxation by B3LYP-D4 in C-PCM water, in PySCF (2 atoms): 17 s on 4 vCPUs (AMD EPYC)."]}